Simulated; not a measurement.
{"molecule": "MoCl3(NEtMe)", "what": "How trichloro(ethylmethylamido)molybdenum ionises, takes up an electron and breaks into ions, in the gas", "formula": "C3H8Cl3MoN", "ligands": {"NEtMe": "ethylmethylamido"}, "about": "Each species is calculated as one molecule in vacuum, in its lowest form found. Molecules are chosen to fill series, and some have never been made.", "series": ["The ions of MCl3(NEtMe), in the gas", "The ions of MoCl3X, in the gas", "Ions by the loss of Cl from MCl3(NEtMe), in the gas", "Ions by the loss of Cl from MoCl3X, in the gas", "Ions by the loss of NEtMe from MCl3(NEtMe), in the gas", "Ions by the loss of X from MoCl3X, in the gas"], "method": {"program": "PySCF 2.15.1, with density fitting. Our own code converges most of its orbitals, by direct minimisation, moves the atoms, and does some of its sums in a faster order.", "structures": "Relaxed in ωB97X-D3(BJ) and def2-TZVP (def2-SVP on C and H past 12 atoms), with core potentials beyond Kr, and with diffuse s and p functions for an anion. Differences of its forces gave the harmonic vibrations. Hirshfeld's charges and spins rest on spherical, spin-restricted Hartree–Fock atoms in their ground configurations, with fractional fillings.", "search": "A neutral's shapes, conformers and spins were searched with the learned potential OrbMol-v2, and then with DFT. Each ion was relaxed in its likely spins, first in def2-SVP, from the neutral's structure, from forms that the potential proposed and, with up to 8 atoms, from stretched and bent ones. It's the lowest form that any start reached, even if its bonds changed. Other isomers weren't searched for, and may lie lower.", "energies": "Differences of single points on those structures, with all electrons and scalar relativity (X2C), in x2c-TZVPPall with diffuse s, p and d functions (on H, x2c-TZVPall with a diffuse s). Each electronic state is the lowest found in ωB97X-D3(BJ), and the other methods start from it. Open shells are unrestricted, and so is a singlet where that was found to lower it. The main method is ωB97M-V, whose VV10 term is added after convergence, and B2GP-PLYP is a double hybrid. Each species has the spin that is lowest in ωB97M-V, unless all three other functionals put another lower. PBE0, and r²SCAN more so, tend to spread a hole or an extra electron too widely, which makes such ions too stable. An anion counts only if it holds its electron, in ωB97M-V and at its own structure, since the energy of one that doesn't depends on the basis.", "shared_terms": "Every method's value includes the same spin–orbit shift, from two-component X2C with Boettger's screening, in a split-valence basis, with 30% exact and 70% non-collinear Slater exchange, whose spin part is scaled where a transition metal's spin would otherwise change. In tests that scaling itself lowered a state by up to 0.14 eV (2% of an ionisation energy), and which states had it isn't recorded. The shift can also miss much of a degenerate level's lowering, which matters most in small radicals of heavy metals. Adiabatic values and thresholds are for 0 K, with the same unscaled zero-point energies. Vertical ones have none. An affinity is positive where the anion lies below the neutral.", "neutrals_whose_search_was_refined_in_PBE0-D3(BJ)_in_dft": ["MoCl3", "NEtMe"]}, "checks_against_measurements": ["On 24 measured vertical ionisation energies of transition metals' compounds (d⁰ and d¹⁰ halides and oxides, metallocenes and two carbonyls), ωB97M-V is off by a mean of 0.22 eV (2.3%), which passes the limit of 5% that was set beforehand, as do its trends. It had no case like this one, so this counts as unchecked.", "On 23 measured adiabatic ionisation energies of transition metals' compounds (small oxides, carbonyls, Cp compounds and three monofluorides), ωB97M-V is off by a mean of 0.22 eV (2.9%), which passes the limit of 5% that was set beforehand, as do its trends. It had no case like this one, so this counts as unchecked.", "On 36 measured adiabatic electron affinities of transition metals' compounds (mostly oxides and carbonyls, with only two halides), ωB97M-V is off by a mean of 0.20 eV (9.8%), which passes the limit of 12% that was set beforehand, as do its trends. It had no case like this one, so this counts as unchecked.", "On 14 measured vertical detachment energies (two thirds of them of metal halides' closed-shell anions), ωB97M-V is off by a mean of 0.13 eV (2.7%), but that is too few to judge. It gave no value for 1 more. Its mean signed error is -2.0%, and its largest is 0.22 eV. Its differences between related molecules are 17% off, and 5 of the 5 that are clearly not zero have the right sign. The other methods' mean errors are PBE0-D3(BJ) 11.1% on 14, r²SCAN-D4 15.0% on 14, B2GP-PLYP-D3(BJ) 5.4% on 14, CCSD(T) 1.2% on 14.", "On 16 measured thresholds of dissociative ionisation (of halomethanes, three hydrides and three carbonyls), ωB97M-V is off by a mean of 0.25 eV (2.1%), which passes the limit of 3% that was set beforehand, as do its trends. It had no case like this one, so this counts as unchecked.", "Vertical affinities and the other thresholds have no check of their own."], "check_of_the_search": "120 of these molecules, of up to 25 atoms, were drawn at random and calculated again from other starts, with twice the search. Of 63 main-group ones, 59 kept their ionisation energies and adiabatic affinity within 0.05 eV (about 0.5% of an ionisation energy), and in 1 a value changed by over 0.2 eV or only one search found the ion. Of 57 with a transition metal, 54 kept their ionisation energies and adiabatic affinity within 0.05 eV (about 0.5% of an ionisation energy), and in none a value changed by over 0.2 eV or only one search found the ion.", "check_in_a_second_code": "Psi4 1.11 repeated ωB97M-V's single points for 56 small molecules drawn at random, from its own first guess and with no search for the electronic state. Of 99 adiabatic ionisation energies and affinities, 88 agree within 0.02 eV (about 0.2% of an ionisation energy, or 1% of an affinity), and 9 differ by over 0.1 eV. In 8 of those Psi4's total energies are the higher, as they would be if it stopped in a higher state. The median difference is 0.3 meV. ", "doubts": ["Some of these results are doubtful; see the notes after them."], "ionisation": {"vertical_ionisation_energy": {"eV": {"ωB97M-V": 8.0, "PBE0-D3(BJ)": 7.79, "r²SCAN-D4": 7.52, "B2GP-PLYP-D3(BJ)": 7.99}, "agreement": "They agree on its sign, and span 0.48 eV (6% of ωB97M-V's).", "of_which_eV": {"spin–orbit": 0.0}}, "adiabatic_ionisation_energy": {"eV": {"ωB97M-V": 7.59, "PBE0-D3(BJ)": 7.38, "r²SCAN-D4": 7.18, "B2GP-PLYP-D3(BJ)": 7.42}, "agreement": "They agree on its sign, and span 0.41 eV (5% of ωB97M-V's).", "of_which_eV": {"zero-point": 0.02, "spin–orbit": 0.0}}, "the_ion's_relaxation_from_the_neutral's_structure_in_ωB97M-V_eV": -0.43, "the_orbital_that_is_emptied_in_ωB97M-V": {"percent_on": {"Mo 4d": 60, "Cl 3p": 30, "N 2p": 6}, "rms_radius_Å": 1.7, "without_that_electron_it_is_a": "doublet"}}, "attachment": {"vertical_electron_affinity": {"eV": {"ωB97M-V": 1.51, "PBE0-D3(BJ)": 1.26, "r²SCAN-D4": 1.04, "B2GP-PLYP-D3(BJ)": 1.23}, "agreement": "They agree on its sign, and span 0.47 eV (31% of ωB97M-V's).", "of_which_eV": {"spin–orbit": 0.02}}, "adiabatic_electron_affinity": {"eV": {"ωB97M-V": 2.23, "PBE0-D3(BJ)": 2.03, "r²SCAN-D4": 1.92, "B2GP-PLYP-D3(BJ)": 1.97}, "agreement": "They agree on its sign, and span 0.31 eV (14% of ωB97M-V's).", "of_which_eV": {"zero-point": 0.04, "spin–orbit": 0.0}}, "anion's_vertical_detachment_energy": {"eV": {"ωB97M-V": 3.16, "PBE0-D3(BJ)": 2.96, "r²SCAN-D4": 2.73, "B2GP-PLYP-D3(BJ)": 2.89}, "agreement": "They agree on its sign, and span 0.43 eV (14% of ωB97M-V's).", "of_which_eV": {"spin–orbit": -0.01}}, "the_ion's_relaxation_from_the_neutral's_structure_in_ωB97M-V_eV": -0.71, "the_extra_electron's_orbital_in_the_relaxed_anion_in_ωB97M-V": {"percent_on": {"Mo 4d": 70, "Cl 3p": 25}, "rms_radius_Å": 1.7, "without_that_electron_it_is_a": "triplet"}}, "breaking": {"a_threshold_is": "The least energy that an electron has to bring, for two parts at rest in their lowest forms. An ion can appear later than that, since no barrier or rate of breaking is calculated, and attachment happens only at the molecule's resonances, which aren't calculated either. A negative threshold means that the step gives out energy. To break a bond into neutrals or an ion pair, an electron usually has to excite the molecule first, which can take several eV more than the energy given. Only the breaks that are listed were calculated, and another, such as one within a ligand or the loss of H2 or HX, may need less.", "breaks": [{"parts": [{"species": "MoCl2(NEtMe)", "name": "dichloro(ethylmethylamido)molybdenum", "spins": {"MoCl2(NEtMe)": "quartet", "MoCl2(NEtMe)⁺": "triplet", "MoCl2(NEtMe)⁻": "quintet"}, "in_ωB97M-V_eV": {"adiabatic ionisation energy, to MoCl2(NEtMe)⁺ (rearranged)": 7.69, "adiabatic electron affinity": 1.35}, "notes": ["MoCl2(NEtMe)⁺ has 1 new Mo–C contact at a bonding distance (2.64 Å)."]}, {"species": "Cl", "name": "chlorine atom", "spins": {"Cl": "doublet", "Cl⁺": "triplet", "Cl⁻": "singlet"}, "in_ωB97M-V_eV": {"adiabatic ionisation energy": 12.99, "adiabatic electron affinity": 3.59}}], "thresholds": [{"bond dissociation energy at 0 K": "MoCl3(NEtMe) → MoCl2(NEtMe) + Cl", "eV": {"ωB97M-V": 3.39, "PBE0-D3(BJ)": 3.44, "r²SCAN-D4": 3.62, "B2GP-PLYP-D3(BJ)": 3.54}, "agreement": "They agree on its sign, and span 0.23 eV (7% of ωB97M-V's).", "of_which_eV": {"zero-point": -0.05, "spin–orbit": -0.04}}, {"dissociative ionisation": "e⁻ + MoCl3(NEtMe) → MoCl2(NEtMe)⁺ (rearranged) + Cl + 2 e⁻", "eV": {"ωB97M-V": 11.07, "PBE0-D3(BJ)": 10.99, "r²SCAN-D4": 11.0, "B2GP-PLYP-D3(BJ)": 11.11}, "agreement": "They agree on its sign, and span 0.12 eV (1% of ωB97M-V's).", "of_which_eV": {"zero-point": -0.04, "spin–orbit": -0.04}, "dissociation_energy_of_MoCl3(NEtMe)⁺_into_these_in_ωB97M-V_eV": 3.48}, {"dissociative ionisation": "e⁻ + MoCl3(NEtMe) → MoCl2(NEtMe) + Cl⁺ + 2 e⁻", "eV": {"ωB97M-V": 16.37, "PBE0-D3(BJ)": 16.41, "r²SCAN-D4": 16.65, "B2GP-PLYP-D3(BJ)": 16.42}, "agreement": "They agree on its sign, and span 0.28 eV (2% of ωB97M-V's).", "of_which_eV": {"zero-point": -0.05, "spin–orbit": -0.01}, "dissociation_energy_of_MoCl3(NEtMe)⁺_into_these_in_ωB97M-V_eV": 8.78}, {"dissociative attachment": "e⁻ + MoCl3(NEtMe) → MoCl2(NEtMe)⁻ + Cl", "eV": {"ωB97M-V": 2.04, "PBE0-D3(BJ)": 2.22, "r²SCAN-D4": 2.44, "B2GP-PLYP-D3(BJ)": 2.37}, "agreement": "They agree on its sign, and span 0.40 eV (20% of ωB97M-V's).", "of_which_eV": {"zero-point": -0.11, "spin–orbit": -0.04}, "dissociation_energy_of_MoCl3(NEtMe)⁻_into_these_in_ωB97M-V_eV": 4.27}, {"dissociative attachment": "e⁻ + MoCl3(NEtMe) → MoCl2(NEtMe) + Cl⁻", "eV": {"ωB97M-V": -0.2, "PBE0-D3(BJ)": -0.08, "r²SCAN-D4": 0.05, "B2GP-PLYP-D3(BJ)": 0.03}, "agreement": "They leave its sign open, as one is within 0.05 eV of zero, and span 0.25 eV (125% of ωB97M-V's).", "of_which_eV": {"zero-point": -0.05, "spin–orbit": 0.0}, "dissociation_energy_of_MoCl3(NEtMe)⁻_into_these_in_ωB97M-V_eV": 2.03}, {"ion pair": "e⁻ + MoCl3(NEtMe) → MoCl2(NEtMe)⁺ (rearranged) + Cl⁻ + e⁻", "eV": {"ωB97M-V": 7.49, "PBE0-D3(BJ)": 7.47, "r²SCAN-D4": 7.42, "B2GP-PLYP-D3(BJ)": 7.61}, "agreement": "They agree on its sign, and span 0.19 eV (3% of ωB97M-V's).", "of_which_eV": {"zero-point": -0.04, "spin–orbit": 0.0}}]}, {"parts": [{"species": "MoCl3", "name": "molybdenum trichloride", "spins": {"MoCl3": "quartet", "MoCl3⁺": "triplet", "MoCl3⁻": "quintet"}, "in_ωB97M-V_eV": {"adiabatic ionisation energy": 9.11, "adiabatic electron affinity": 2.52}}, {"species": "NEtMe", "name": "ethylmethylaminyl radical", "spins": {"NEtMe": "doublet", "NEtMe⁺": "singlet", "NEtMe⁻": "singlet"}, "in_ωB97M-V_eV": {"adiabatic ionisation energy, to NEtMe⁺ (rearranged)": 5.19, "adiabatic electron affinity": 0.57}, "notes": ["NEtMe⁺ has 1 stretched or broken C–H bond (1.97 Å) and 1 new N–H contact at a bonding distance (1.02 Å).", "In the search's def2-SVP, the lowest form with the neutral's bonds is a triplet 3.6 eV higher, which may not be a minimum."]}], "thresholds": [{"bond dissociation energy at 0 K": "MoCl3(NEtMe) → MoCl3 + NEtMe", "eV": {"ωB97M-V": 2.8, "PBE0-D3(BJ)": 2.84, "r²SCAN-D4": 2.88, "B2GP-PLYP-D3(BJ)": 3.13}, "agreement": "They agree on its sign, and span 0.33 eV (12% of ωB97M-V's).", "of_which_eV": {"zero-point": -0.14, "spin–orbit": 0.0}}, {"dissociative ionisation": "e⁻ + MoCl3(NEtMe) → MoCl3⁺ + NEtMe + 2 e⁻", "eV": {"ωB97M-V": 11.91, "PBE0-D3(BJ)": 11.81, "r²SCAN-D4": 11.65, "B2GP-PLYP-D3(BJ)": 11.98}, "agreement": "They agree on its sign, and span 0.33 eV (3% of ωB97M-V's).", "of_which_eV": {"zero-point": -0.14, "spin–orbit": -0.01}, "dissociation_energy_of_MoCl3(NEtMe)⁺_into_these_in_ωB97M-V_eV": 4.32}, {"dissociative ionisation": "e⁻ + MoCl3(NEtMe) → MoCl3 + NEtMe⁺ (rearranged) + 2 e⁻", "eV": {"ωB97M-V": 7.99, "PBE0-D3(BJ)": 8.11, "r²SCAN-D4": 8.24, "B2GP-PLYP-D3(BJ)": 8.3}, "agreement": "They agree on its sign, and span 0.31 eV (4% of ωB97M-V's).", "of_which_eV": {"zero-point": -0.01, "spin–orbit": 0.0}, "dissociation_energy_of_MoCl3(NEtMe)⁺_into_these_in_ωB97M-V_eV": 0.4}, {"dissociative attachment": "e⁻ + MoCl3(NEtMe) → MoCl3⁻ + NEtMe", "eV": {"ωB97M-V": 0.28, "PBE0-D3(BJ)": 0.44, "r²SCAN-D4": 0.57, "B2GP-PLYP-D3(BJ)": 0.73}, "agreement": "They agree on its sign, and span 0.45 eV (161% of ωB97M-V's).", "of_which_eV": {"zero-point": -0.17, "spin–orbit": 0.0}, "dissociation_energy_of_MoCl3(NEtMe)⁻_into_these_in_ωB97M-V_eV": 2.51}, {"dissociative attachment": "e⁻ + MoCl3(NEtMe) → MoCl3 + NEtMe⁻", "eV": {"ωB97M-V": 2.23, "PBE0-D3(BJ)": 2.34, "r²SCAN-D4": 2.37, "B2GP-PLYP-D3(BJ)": 2.56}, "agreement": "They agree on its sign, and span 0.33 eV (15% of ωB97M-V's).", "of_which_eV": {"zero-point": -0.22, "spin–orbit": 0.0}, "dissociation_energy_of_MoCl3(NEtMe)⁻_into_these_in_ωB97M-V_eV": 4.47}, {"ion pair": "e⁻ + MoCl3(NEtMe) → MoCl3⁻ + NEtMe⁺ (rearranged) + e⁻", "eV": {"ωB97M-V": 5.47, "PBE0-D3(BJ)": 5.72, "r²SCAN-D4": 5.94, "B2GP-PLYP-D3(BJ)": 5.9}, "agreement": "They agree on its sign, and span 0.47 eV (9% of ωB97M-V's).", "of_which_eV": {"zero-point": -0.04, "spin–orbit": 0.0}}]}], "notes": ["In ωB97M-V the lowest dissociative ionisation here is e⁻ + MoCl3(NEtMe) → MoCl3 + NEtMe⁺ (rearranged) + 2 e⁻, at 7.99 eV. It's the lowest in the other methods too.", "Of the thresholds given, the lowest whose ion keeps its own bonds is e⁻ + MoCl3(NEtMe) → MoCl3⁺ + NEtMe + 2 e⁻, at 11.91 eV.", "In ωB97M-V the lowest dissociative attachment here is e⁻ + MoCl3(NEtMe) → MoCl2(NEtMe) + Cl⁻, at -0.20 eV. It's the lowest in the other methods too."]}, "structures": [{"species": "MoCl3(NEtMe)", "spin": "triplet", "⟨S²⟩_in_ωB97M-V": 2.01, "spins_relaxed": ["singlet", "triplet"], "electronic_energies_of_other_low_spins_over_this_one_eV": {"singlet": {"ωB97M-V": 0.28, "PBE0-D3(BJ)": 0.3, "r²SCAN-D4": 0.33, "B2GP-PLYP-D3(BJ)": 0.3, "note": "This is a mixture of spins (⟨S²⟩ is 0.90 in ωB97M-V), so the pure singlet's gap may differ much. It's probably about twice as large."}}, "starts_relaxed": {"by the learned potential": 50, "by DFT": 6}, "in_ωB97X-D3(BJ)": {"parts": [{"part": "Mo", "count": 1, "Hirshfeld_charge_e": 0.61, "Hirshfeld_spin": 1.6}, {"part": "Cl", "count": 2, "distances_Å": {"Mo–Cl": 2.276}, "Hirshfeld_charge_e": -0.23, "Hirshfeld_spin": 0.09}, {"part": "Cl", "count": 1, "distances_Å": {"Mo–Cl": 2.265}, "Hirshfeld_charge_e": -0.22, "Hirshfeld_spin": 0.17}, {"part": "NEtMe", "count": 1, "distances_Å": {"Mo–N": 1.868}, "Hirshfeld_charge_e": 0.08, "Hirshfeld_spin": 0.05}], "angles_degrees": {"Cl–Mo–Cl": [99, 100, 124], "Cl–Mo–N": [102, 113, 114]}, "zero_point_energy_eV": 3.14, "atoms_Å": "Mo 0.000 0.000 0.000; Cl -1.616 0.180 -1.593; Cl -1.068 1.032 1.710; Cl 0.572 -1.946 1.031; C 1.872 -0.455 -2.136; C 2.402 0.732 -1.337; N 1.467 1.122 -0.281; C 1.854 2.319 0.456; H 1.647 -1.323 -1.485; H 2.634 -0.813 -2.843; H 0.977 -0.190 -2.717; H 3.373 0.484 -0.874; H 2.565 1.595 -2.006; H 1.121 2.535 1.240; H 1.913 3.180 -0.232; H 2.845 2.171 0.918"}}, {"species": "MoCl3(NEtMe)⁺", "spin": "doublet", "⟨S²⟩_in_ωB97M-V": 0.76, "spins_relaxed": ["doublet", "quartet"], "starts_relaxed": {"by the learned potential": 28, "by DFT": 4}, "in_ωB97X-D3(BJ)": {"parts": [{"part": "Mo", "count": 1, "Hirshfeld_charge_e": 0.76, "Hirshfeld_spin": 0.83}, {"part": "Cl", "count": 2, "distances_Å": {"Mo–Cl": 2.196}, "Hirshfeld_charge_e": -0.05, "Hirshfeld_spin": 0.06}, {"part": "Cl", "count": 1, "distances_Å": {"Mo–Cl": 2.178}, "Hirshfeld_charge_e": -0.01, "Hirshfeld_spin": 0.09}, {"part": "NEtMe", "count": 1, "distances_Å": {"Mo–N": 1.818}, "Hirshfeld_charge_e": 0.35, "Hirshfeld_spin": -0.03}], "angles_degrees": {"Cl–Mo–Cl": [109, 110, 117], "Cl–Mo–N": [104, 105, 112]}, "zero_point_energy_eV": 3.159, "atoms_Å": "Mo 0.000 0.000 0.000; Cl -0.605 1.788 1.122; Cl -1.030 -0.041 -1.918; Cl 2.152 -0.281 -0.337; C 1.076 -2.681 2.506; C 0.226 -1.427 2.355; N -0.499 -1.385 1.066; C -1.518 -2.407 0.821; H 1.654 -2.611 3.439; H 1.785 -2.781 1.670; H 0.458 -3.588 2.564; H 0.862 -0.524 2.416; H -0.531 -1.327 3.151; H -2.051 -2.195 -0.113; H -1.036 -3.394 0.750; H -2.228 -2.408 1.662"}}, {"species": "MoCl3(NEtMe)⁻", "spin": "quartet", "⟨S²⟩_in_ωB97M-V": 3.77, "spins_relaxed": ["doublet", "quartet"], "electronic_energies_of_other_low_spins_over_this_one_eV": {"doublet": {"ωB97M-V": 0.39, "PBE0-D3(BJ)": 0.52, "r²SCAN-D4": 0.58, "B2GP-PLYP-D3(BJ)": 0.46}}, "starts_relaxed": {"by the learned potential": 48, "by DFT": 6}, "in_ωB97X-D3(BJ)": {"parts": [{"part": "Mo", "count": 1, "Hirshfeld_charge_e": 0.46, "Hirshfeld_spin": 2.53}, {"part": "Cl", "count": 2, "distances_Å": {"Mo–Cl": 2.411}, "Hirshfeld_charge_e": -0.39, "Hirshfeld_spin": 0.14}, {"part": "Cl", "count": 1, "distances_Å": {"Mo–Cl": 2.349}, "Hirshfeld_charge_e": -0.38, "Hirshfeld_spin": 0.11}, {"part": "NEtMe", "count": 1, "distances_Å": {"Mo–N": 1.941}, "Hirshfeld_charge_e": -0.29, "Hirshfeld_spin": 0.1}], "angles_degrees": {"Cl–Mo–Cl": [97, 146], "Cl–Mo–N": [97, 101, 125]}, "zero_point_energy_eV": 3.104, "atoms_Å": "Mo 0.000 0.000 0.000; Cl -0.622 0.356 -2.302; Cl -0.571 0.395 2.307; Cl -0.333 -2.326 0.009; C 3.088 -0.156 -1.919; C 2.450 1.111 -1.345; N 1.729 0.878 -0.094; C 2.616 0.881 1.061; H 3.786 -0.620 -1.203; H 3.647 0.070 -2.844; H 2.303 -0.889 -2.159; H 3.229 1.878 -1.163; H 1.749 1.524 -2.084; H 2.044 0.693 1.979; H 3.115 1.866 1.161; H 3.408 0.111 0.985"}}], "notes_on_the_results": {"doubts": ["In the reference determinant of B2GP-PLYP-D3(BJ), MoCl3(NEtMe)⁺ is a mixture of spins (⟨S²⟩ is 0.99, against 0.75 for a pure doublet), which makes B2GP-PLYP-D3(BJ) less sure.", "In the reference determinant of B2GP-PLYP-D3(BJ), MoCl2(NEtMe)⁺ is a mixture of spins (⟨S²⟩ is 2.21, against 2.00 for a pure triplet), which makes B2GP-PLYP-D3(BJ) less sure.", "In the reference determinant of B2GP-PLYP-D3(BJ), MoCl3(NEtMe)⁺ at the neutral's structure is a mixture of spins (⟨S²⟩ is 1.19, against 0.75 for a pure doublet), which makes B2GP-PLYP-D3(BJ) less sure."]}, "run_times": ["search over shapes, conformers and spins, with the learned potential OrbMol-v2, 2 runs (15 to 16 atoms): 70 to 74 s each on 4 vCPUs (AMD EPYC).", "ωB97X-D3(BJ) relaxations of a neutral species, with its vibrations, and its single points in four functionals and with spin–orbit coupling, and its ions at that structure, its Hartree–Fock orbitals and its dipole in small fields, in PySCF, 2 runs (15 to 16 atoms): 2,517 to 3,398 s each on 8 vCPUs (AMD EPYC, Intel Xeon).", "search over the ions' shapes, conformers and spins, with the learned potential OrbMol-v2, 4 runs (4 to 16 atoms): 19 to 178 s each on 4 vCPUs (AMD EPYC).", "ωB97X-D3(BJ) relaxations of a cation, with its vibrations, and its single points in four functionals and with spin–orbit coupling, in PySCF, 2 runs (15 to 16 atoms): 2,275 to 2,574 s each on 8 vCPUs (AMD EPYC).", "ωB97X-D3(BJ) relaxations of an anion, with its vibrations, and its single points in four functionals and with spin–orbit coupling, in PySCF, 2 runs (15 to 16 atoms): 2,462 to 4,700 s each on 8 vCPUs (AMD EPYC, Intel Xeon).", "ωB97X-D3(BJ) relaxations of a neutral species, with its vibrations, and its single points in four functionals and with spin–orbit coupling, and its ions at that structure, its Hartree–Fock orbitals and its dipole in small fields, in PySCF, 3 runs (1 to 12 atoms): 20 to 894 s each on 4 vCPUs (AMD EPYC).", "ωB97X-D3(BJ) relaxations of a cation, with its vibrations, and its single points in four functionals and with spin–orbit coupling, in PySCF, 3 runs (1 to 12 atoms): 14 to 843 s each on 4 vCPUs (AMD EPYC).", "ωB97X-D3(BJ) relaxations of an anion, with its vibrations, and its single points in four functionals and with spin–orbit coupling, in PySCF, 3 runs (1 to 12 atoms): 13 to 785 s each on 4 vCPUs (AMD EPYC)."]}